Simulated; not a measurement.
{"formula": "Fr2NpO2Br4", "space_group": "P2_1/c", "property": "orbital make-up of the electronic states", "method": {"name": "r²SCAN+U (U = 1 eV on Np), with Löwdin's projections of the states", "program": "dft", "known_error": "We haven't tested it with a U on an f shell, and without a U another choice of orbitals often changes a share by 10 to 60% of itself, and typically moves a centre by 0.1 eV, or by 0.3 for an early metal's d and 0.7 for a metal's p."}, "notes": ["The DFT code projects the states on free atoms' orbitals, made orthogonal by Löwdin's method, and our own script averages over energy, so counts and shares are approximate.", "A shell's centre is the mean energy of the middle 80% of its filled states, over all its element's atoms, and its marks are the means around their 10% and 90% points. Its count includes its share of the bonds, so a formally empty shell has one too.", "What a shell has below the lowest energy that is counted, as in the 2s bands of N, O and F, is left out, so its count can be short.", "Energies are from the valence-band top, and states are counted down to −12 eV. A shell may have gaps between its marks, so its centre is a mean and needn't be a level. Weight in a distant band can pull a mark far out, and the centre too.", "The U lowers the filled states of the shell that it acts on and raises the empty ones, so these figures depend on its size.", "In reality the 5f states of Np are much changed by spin–orbit coupling and by correlation, which are left out, so their figures are only a rough guide.", "The shares of the highest filled and the lowest empty state are means over any states that are degenerate with them. Those within 0.3 eV can differ, since a flatter band nearby can outweigh that state.", "The rest of the states lies in shells that aren't named, such as most elements' outer s, or in no orbital, as between the atoms. Most metals' empty p shells aren't projected on, so their neighbours' counts and shares take in part of that weight.", "The d shell of Np is wide enough to take in part of the neighbours' states, so its weight in the filled states can be too high.", "These states are calculated without spin–orbit coupling, which would split Br 4p.", "The remaining notes are on the crystal's structure and ground state.", "Nearly all the compounds of Fr from which the hull is built are copies of like elements' compounds, so a missing competing phase is likelier than usual.", "The ground state's moments on neptunium are the spins alone, without the orbital moments that spin–orbit coupling brings. The real moments on neptunium, and their order, may be quite different, or they may vanish.", "With spin–orbit coupling a gap in r²SCAN+U is usually too narrow, so it needn't be nearer the real one than the gap without.", "r²SCAN+U can choose the wrong magnetic order, or give one to a crystal that really has none."], "caution": "The crystal's structure or ground state is in some doubt; see the notes after the results.", "structure": {"cell": {"a": 6.602, "b": 9.966, "c": 10.144, "beta": 105.02}, "sites": [["Fr", "4e", 0.3197, 0.117, 0.6623], ["Np", "2a", 0, 0, 0], ["O", "4e", 0.2002, 0.0979, 0.964], ["Br", "4e", 0.1596, 0.0565, 0.2806], ["Br", "4e", 0.2532, 0.7312, 0.5247]], "relaxed_in": "r²SCAN+U (U = 1 eV on Np)", "starting_structure": "a guess, made by putting other elements into another crystal's structure, with its cell estimated from like compounds, by learned potentials and a fit to DFT's volumes"}, "values": {"filled_shells": {"Np 6d": {"electrons_per_atom": 1.8, "centre_eV": -2.83, "lower_mark_eV": -3.9, "upper_mark_eV": -1.2}, "Np 5f": {"electrons_per_atom": 3.8, "centre_eV": -1.58, "lower_mark_eV": -2.9, "upper_mark_eV": -0.4}, "O 2p": {"electrons_per_atom": 4.3, "centre_eV": -3.15, "lower_mark_eV": -3.8, "upper_mark_eV": -1.9}, "Br 4p": {"electrons_per_atom": 5.4, "centre_eV": -0.8, "lower_mark_eV": -1.8, "upper_mark_eV": -0.2}}, "shares_within_0.3_eV_of_the_valence_band_top_percent": {"Br 4p": 93, "O 2p": 3, "Np 5f": 2, "the rest": 2}, "shares_within_0.3_eV_of_the_conduction_band_bottom_percent": {"Np 5f": 83, "Br 4p": 15, "O 2p": 1, "the rest": 1}, "shares_of_the_highest_filled_state_percent": {"Br 4p": 98, "the rest": 1}, "shares_of_the_lowest_empty_state_percent": {"Np 5f": 83, "Br 4p": 15, "O 2p": 1, "the rest": 1}}, "ground_state": {"method": "r²SCAN+U", "program": "dft", "energy_above_hull_meV_per_atom": 17, "magnetic_order": "antiferromagnetic", "kind_of_order_is_decided_in_this_method": false}, "notes_on_the_results": {"notes": ["The remaining notes are on the crystal's structure and ground state.", "The magnetic order is undecided, since the lowest states are too close to rank with confidence.", "The gap depends on the order: in r²SCAN+U and on the same k-points, another state, with a net moment of 1.0 μB per formula unit, has a gap that is 0.05 eV narrower.", "The electrons with a U may settle in several states, and this is the lowest that a search found in this cell."]}, "run_times": {"this_property": ["r²SCAN+U single point with density of states (18 atoms, 36 k-points, 324-point k-mesh for the density of states, spin-polarised): 5.6 min on 16 vCPUs (Intel Xeon)."]}}